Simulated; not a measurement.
{"formula": "LaIr2Al3", "space_group": "C2/m", "property": "Bader charges", "method": {"name": "r²SCAN, with Bader's analysis of the density", "program": "our DFT code", "known_error": "In our tests on over 100 crystals, our DFT code's and VASP's mean charges of an element differed by 0.01 e in the median, and by about 0.3 e at most, in perchlorates, where our DFT code's match a calculation with all the electrons."}, "notes": ["Sites are numbered by element in the order of the structure's list, and are given only where an element's atoms differ by 0.05 e or more.", "A Bader charge is not an oxidation state: in a salt it's usually smaller, and in an alloy it also counts how the atoms share the space.", "Our own script averages the atoms' charges, and gives any maximum of the density on a bond between two like atoms of a non-metal or metalloid to those atoms.", "Electrons between the atoms, as in an electride, count as an atom's unless the density has a maximum there.", "The values leave out spin–orbit coupling."], "values": {"mean_charges_e": {"La": 1.57, "Ir": -3.49, "Al": 1.8}, "charges_of_unlike_sites_e": {"Ir1": -3.55, "Ir2": -4.0, "Ir3": -2.93, "Al1": 1.77, "Al2": 1.8, "Al3": 1.92, "Al4": 1.63, "Al5": 1.87}, "mean_basin_volumes_Å3": {"La": 20.8, "Ir": 33.8, "Al": 7.4}}, "structure": {"cell": {"a": 16.507, "b": 4.149, "c": 10.091, "beta": 105.91}, "sites": [["La", "2a", 0, 0, 0], ["La", "4i", 0.1615, 0, 0.713], ["Ir", "4i", 0.1902, 0, 0.1292], ["Ir", "4i", 0.3633, 0, 0.5446], ["Ir", "4i", 0.474, 0, 0.2284], ["Al", "2d", 0, 0.5, 0.5], ["Al", "4i", 0.0491, 0, 0.3441], ["Al", "4i", 0.2166, 0, 0.398], ["Al", "4i", 0.3226, 0, 0.0302], ["Al", "4i", 0.3707, 0, 0.7885]], "relaxed_in": "r²SCAN", "starting_structure": "a calculated one from the Alexandria database"}, "ground_state": {"method": "r²SCAN", "program": "our DFT code", "energy_above_hull_meV_per_atom": 46, "magnetic_order": "none"}, "notes_on_the_results": {"notes": ["The remaining notes are on the crystal's structure and ground state.", "Another structure of this formula, one from Alexandria in space group Cmcm, lies 35 meV per atom below the crystal."]}, "run_times": {"this_property": ["Our DFT code, r²SCAN single point with Bader charges (18 atoms, 288 k-points): 27 s on 16 vCPUs (AMD EPYC)."]}}